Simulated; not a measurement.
{"formula": "Ba2SrWO6", "space_group": "R-3", "property": "point defect", "of": {"defect": "interstitial H"}, "method": {"name": "r²SCAN supercell at one k-point, searched from several starting structures in PBEsol, corrected for its size, and set against HSE06's band edges", "program": "VASP 6.6.1, with our DFT code for the band edges and the permittivity, and pydefect 0.10.1 for the correction"}, "notes": ["Charges from +1 to −1 were calculated, in a supercell of 60 atoms whose images lie 10.4 Å apart. There, at one mean-value k-point, away from Γ, VASP relaxed ten defect structures with PBEsol, and then, with r²SCAN, the best at each charge that the defect held. A relaxation stops, often at its first step in the second functional, once it is predicted to gain under 4 meV more in the first or 8 meV in the second, and that gain is counted. One that runs out of steps may have up to 50 meV left. The size correction (after Kumagai and Oba) uses a static permittivity of 21 to 43 by axis.", "The remaining notes are on the crystal's structure and ground state.", "In a wide-gap oxide of Ti, V, Nb, Ta, Mo or W, the gap in r²SCAN is typically 0 to 15% below the measured edge of absorption, by our tests."], "caution": "Some of these results are doubtful; see the notes after them.", "values": {"host_band_gap_eV": 4.44, "stable_charges": [1, 0, -1], "transition_levels": [{"charges": "+1/0", "above_valence_band_eV": 3.9, "below_conduction_band_eV": 0.54, "kind": "electron localised at the defect"}, {"charges": "0/-1", "above_valence_band_eV": null, "below_conduction_band_eV": null}], "formation_energy_with_fermi_level_at_valence_band_top_eV": {"+1": -2.07, "0": 1.83, "-1": 6.16}, "formation_energy_with_fermi_level_in_mid_gap_eV": 0.15, "growth_for_these_energies": {"favours_the_defect": "most", "chemical_potentials_from_elements_at_0_K_eV": {"H": -0.71}, "in_equilibrium_with": ["H₂ gas at 1000 K and 1 bar"]}, "unpaired_electrons": {"+1": 0, "0": 1, "-1": 0}, "capture_of_a_carrier": {"charge_before": 0, "captures": "hole", "zero_phonon_line_eV": 3.9, "relaxation_energy_eV": 0.99, "mean_phonon_energy_meV": 77, "huang_rhys_factor": 12.9, "classical_barrier_to_nonradiative_capture_eV": 2.15, "emission_peak_if_radiative_eV": 2.91, "emission_width_at_300_K_eV": 0.68}}, "structure": {"cell": {"a": 6.125, "c": 14.634}, "sites": [["Ba", "6c", 0, 0, 0.2525], ["Sr", "3a", 0, 0, 0], ["W", "3b", 0, 0, 0.5], ["O", "18f", 0.0444, 0.4612, 0.2426]], "relaxed_in": "r²SCAN", "starting_structure": "a calculated one from the Materials Project"}, "ground_state": {"method": "r²SCAN", "program": "our DFT code", "energy_above_hull_meV_per_atom": 0, "magnetic_order": "none"}, "notes_on_the_results": {"notes": ["Aligned by the mean electrostatic potential, HSE06's valence-band top lies 0.72 eV below r²SCAN's, and its conduction-band bottom 0.36 eV above r²SCAN's, whose gap is 3.36 eV with the supercell's settings. These values leave out spin–orbit coupling, which narrows the ground state's gap by 0.02 eV. Unless it is said below, a deep level stays put while those edges move, so its depth changes by that edge's shift.", "At the level (+1/0) the electron is localised on a single W (one with 6 O neighbours). Its energy is taken from the orbital that it fills, in the distorted cell with that orbital empty, since r²SCAN would spread it out, and moves with the conduction-band bottom from r²SCAN to HSE06. The level (0/−1) isn't settled, since if the localised electron comes out too deep, it comes out too near the conduction band. The crossing (+1/−1) doesn't depend on that, and lies 4.11 eV above the valence-band top.", "At a charge of +1, it has 1 O at 0.98 Å. At a charge of −1, it has 1 Sr at 2.31 Å, 2 Ba at 2.35 Å and 4 O at 2.36 to 2.73 Å. At a charge of 0 the defect has the localised electron. 74% of its orbital is on one W, with 20% in all on three O nearby. The W's 6 bonds to O, of 1.84 to 2.21 Å, change by between −0.01 and +0.11 Å.", "At a charge of 0 the defect can capture a hole from the valence-band top, which frees 3.90 eV. The atoms then move, by 3.5 amu^½ Å in mass-weighted distance, and give 0.99 eV to phonons, so the emission peaks at 2.91 eV. Of that relaxation, 0.35 eV is the correction for the cell's size, mostly for the ions' polarisation beyond it. The motion and its forces are only those within the cell. By the forces that set off that motion, the phonons' mean energy is 77 meV, and so the Huang–Rhys factor is 13. That makes the band 0.65 eV wide at half its height in the cold, and 0.68 eV at 300 K. The two states' parabolas cross 2.2 eV up, which is the classical barrier to capture without light. Any error in HSE06's gap passes into these energies. Stiff modes rule the phonons' mean energy, so the Huang–Rhys factor is a lower bound. The hole is taken from its band's edge, though by this method it first traps itself in this crystal, by 0.90 eV, which would lower the zero-phonon line by as much. In our tests in GaN, this method's emission peaks were 0.15 to 0.9 eV too low.", "By this method an electron also traps itself in the perfect crystal, by 0.29 eV, so no more than the rest of its depth binds it to the defect.", "These numbers aren't settled, and are only for information. Counted from the valence-band top, the runs put the level (0/−1) at 4.33 eV.", "H₂ is taken as no richer than at 1000 K and 1 bar, and all else is at 0 K. Steam and hydrogen's other gaseous compounds are counted only as solids at 0 K, so in a crystal that hydrogen reduces easily the true formation energy is higher. With the Fermi level less than 2.07 eV above the valence-band top its energy is below zero, so it would form until it had pushed the Fermi level back.", "The charge 0 is stable by only 0.21 eV, which is within this method's error, so it may not be stable at all. Only its likeliest places were calculated, so a lower one may have been missed. Only the nearest neighbours are listed, so longer bonds may be left out. In such a compound of W, HSE06's gap may be too wide as well as too narrow, and the levels' depths err with it. The edges' error also passes into the formation energies of charged states, and of those with a shallow or localised carrier.", "Another form of this crystal is 1 meV per atom lower, so this one may be unstable to a distortion that this supercell can't hold."], "on_the_method": {"known_error": "This sort of defect wasn't checked systematically, but donors' levels deeper than 0.1 eV were 0.4 eV from measured ones on average, and anion vacancies' 0.6 eV; formation energies were 0.5 eV off for Schottky and Frenkel pairs, nearly all in halides, and a like calculation of neutral oxygen vacancies was 0.8 eV off."}}, "run_times": {"this_property": ["Our DFT code, r²SCAN single point (10 atoms, 4×4×4 k-mesh): 7 s on 4 vCPUs (AMD EPYC).", "Our DFT code, HSE06 single point with band energies (10 atoms, 3×3×3 k-mesh, bands at 2 k-points): 21 s on 16 vCPUs (AMD EPYC).", "Our DFT code, r²SCAN single point with band energies (10 atoms, 5×5×5 k-mesh, bands at 4 k-points): 6 s on 4 vCPUs (AMD EPYC).", "Our DFT code, r²SCAN DFPT Γ-point phonons, permittivity and Born charges with their ground state (10 atoms, 4×4×4 k-mesh, further k-points of its own for the field's response): 17 s on 16 vCPUs (AMD EPYC).", "pydefect, finite-size charge corrections, 16 runs: 2 to 3 s each on 4 vCPUs, summing to 44 s.", "Its runs, timed or not, include those on the perfect crystal, and any on an element, but not those behind its hull of competing phases."]}}